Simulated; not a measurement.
{"formula": "Ti8Co2PdSb4", "space_group": "I-42m", "property": "electric field gradients and quadrupole couplings", "method": {"name": "r²SCAN", "program": "our DFT code", "known_error": "In our tests on 74 crystals, none a known magnet or with a U, 83 quadrupole couplings lay typically 10% from the measured ones, but small ones can be far off, and in four salts with nearly degenerate d orbitals Fe's Mössbauer splittings were mostly 1.6 to 3 times too large."}, "notes": ["The gradients are for atoms at rest. Vzz is the tensor's principal value of largest size. A coupling is the size of eQVzz/h, for the isotope's tabulated quadrupole moment Q (Stone, IAEA, INDC(NDS)-0833, 2021).", "Spin–orbit coupling is left out, which can move the gradients at and beside Sb. In our tests it moved some heavy elements' by next to nothing, and Bi's in Bi₂Se₃ by over half.", "The gradient at Pd is what is left of large parts that cancel. In our repeats of gradients over 0.3 × 10²¹ V/m² that passed our other checks, our DFT code's and VASP's sizes differed by over a quarter at 3 of 36 sites of Pd and 12 of 55 of Pt.", "The gradients are those of the magnetic state, whose order, uneven filling of the orbitals or slight distortion can give a site a gradient or an asymmetry that the structure's symmetry forbids. Where it makes a site's atoms differ, the largest is given. An NQR line leaves out the hyperfine field of that order, which would split it.", "The remaining notes are on the crystal's structure and ground state.", "r²SCAN puts the magnetic metals Cr, Fe and Co too low in energy beside many of their compounds, so one that has been made can seem unstable, most of all where that element is among its competing phases."], "caution": "Some of these results are doubtful; see the notes after them.", "values": {"sites": {"Ti": {"Vzz_1e21_V_per_m2": 2.18, "asymmetry": 0.92, "isotope": "49Ti", "quadrupole_coupling_size_MHz": 13.0, "highest_NQR_line_MHz": 2.54}, "Co": {"Vzz_1e21_V_per_m2": 1.36, "asymmetry": 0.43, "isotope": "59Co", "quadrupole_coupling_size_MHz": 13.9, "highest_NQR_line_MHz": 2.91}, "Pd": {"Vzz_1e21_V_per_m2": -1.08, "asymmetry": 0.0, "isotope": "105Pd", "quadrupole_coupling_size_MHz": 17.3, "highest_NQR_line_MHz": 5.19}, "Sb": {"Vzz_1e21_V_per_m2": 7.92, "asymmetry": 0.34, "Vzz_axis": "along c", "isotope": "121Sb", "quadrupole_coupling_size_MHz": 104, "highest_NQR_line_MHz": 30.5}}}, "structure": {"cell": {"a": 10.351, "c": 4.93}, "sites": [["Ti", "16j", 0.0774, 0.301, 0.2453], ["Co", "4c", 0, 0.5, 0], ["Pd", "2a", 0, 0, 0], ["Sb", "8i", 0.1519, 0.1519, 0.7202]], "relaxed_in": "r²SCAN", "starting_structure": "a calculated one, made by putting other elements into a structure from the Materials Project or the Crystallography Open Database and relaxing it with the learned potential PET-OMat"}, "ground_state": {"method": "r²SCAN", "program": "our DFT code", "energy_above_hull_meV_per_atom": 55, "magnetic_order": "antiferromagnetic"}, "notes_on_the_results": {"notes": ["By Löwdin's projections, Sb's p orbital along the axis of Vzz holds 1.29 electrons, and the two across it 1.30 each on average. These counts move charge from anions to cations, so they compare only between sites with like neighbours, and to about 0.03 electron. In our tests an imbalance of under 0.2 electron followed the gradient poorly.", "At Ti, Co and Pd, a coarser mesh of k-points may change the gradient by up to a quarter, or by 0.04 × 10²¹ V/m² where it is small.", "Where the asymmetry is near 1, Vzz's sign and axis say little.", "The remaining notes are on the crystal's structure and ground state.", "DFT often gives a metal weak moments that the real one lacks, so this one's may not be real."]}, "run_times": {"this_property": ["Our DFT code, r²SCAN single point with electric field gradients, 2 runs (30 atoms, spin-polarised): 2.2 min (108 k-points) and 2.8 min (192 k-points) on 16 vCPUs (Intel Xeon).", "Our DFT code, r²SCAN single point (30 atoms, 160 k-points, spin-polarised): 3.1 min on 16 vCPUs (Intel Xeon).", "Together these used 2.1 vCPU-hours."]}}